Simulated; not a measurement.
{"formula": "Sc4SiTeSe2", "space_group": "P2/m", "property": "band gap", "method": {"name": "HSE06, without phonons or spin–orbit coupling, but for the values that name the coupling", "program": "dft", "known_error": "In our tests HSE06 closed several narrow gaps, of up to 0.3 eV, and an optical one of 0.75 eV. A zero can also be false where the real crystal has a lower symmetry."}, "notes": ["The calculation keeps the crystal's symmetry, so it could miss a gap that needs orbitals or charges to order, or atoms to pair."], "values": {"band_gap_eV": 0.0, "band_gap_with_spin_orbit_eV": 0.0}, "structure": {"cell": {"a": 6.813, "b": 3.919, "c": 6.915, "beta": 109.22}, "sites": [["Sc", "2m", 0.2558, 0, 0.7799], ["Sc", "2n", 0.2412, 0.5, 0.2275], ["Si", "1a", 0, 0, 0], ["Te", "1f", 0, 0.5, 0.5], ["Se", "1e", 0.5, 0.5, 0], ["Se", "1g", 0.5, 0, 0.5]], "relaxed_in": "r²SCAN", "starting_structure": "a calculated one from the Alexandria database"}, "ground_state": {"method": "r²SCAN", "program": "dft", "energy_above_hull_meV_per_atom": 39, "band_gap_eV": 0.0, "band_gap_with_spin_orbit_eV": 0.0, "magnetic_order": "none"}, "notes_on_the_results": {"notes": ["When HSE06 is made self-consistent with spin–orbit coupling, there is still no gap."]}, "run_times": {"this_property": ["HSE06 single point with band energies (8 atoms, 96 k-points, bands at 6 k-points): 26 s on 16 vCPUs (AMD EPYC).", "r²SCAN+SOC single point with band energies (8 atoms, 144 k-points, with a search for the band edges over many further k-points): 17 s on 16 vCPUs (AMD EPYC).", "HSE06+SOC single point with band energies (8 atoms, 96 k-points, bands at 1 k-point): 2.7 min on 16 vCPUs (AMD EPYC).", "Together these used 54 vCPU-minutes."]}}